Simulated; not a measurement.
{"reaction": "Bi(tBu)Cl2 → BiCl2 + tBu", "what": "Loss of tBu from (tert-butyl)dichlorobismuth as a radical, in the gas", "ligands": {"tBu": "tert-butyl"}, "about": "Each species is calculated as one uncharged molecule in vacuum, in its lowest form found, whatever its form in a real solid, liquid or vapour. Molecules are chosen to fill series, and some have never been made.", "series": ["Loss of tBu from M(tBu)Cl2 as a radical, in the gas", "Loss of X from BiCl2X as a radical, in the gas", "Loss of tBu from Bi(tBu)Z2 as a radical, in the gas"], "method": {"program": "The DFT code, in Gaussian basis sets, with all electrons and scalar relativity (X2C).", "structures": "Shapes, conformers and spins were searched with the learned potential OrbMol-v2. The lowest few of each spin were then relaxed in PBE0-D3(BJ), which also gave the harmonic vibrations. That used x2c-TZVPPall on C and H, and the energies' basis on other atoms.", "energies": "Single points on those structures, each with a search for lower electronic states, in x2c-TZVPPall (quadruple zeta from K on) with added diffuse functions, and with no counterpoise correction. Open shells are unrestricted, and so is a singlet where that lowers it. Each species has the spin that is lowest in ωB97M-V, which is the main method. ωB97M(2) is a double hybrid.", "CCSD(T)": "On restricted Hartree–Fock orbitals, in x2c-TZVPPall, plus MP2's change on going to x2c-QZVPPall with added diffuse functions. Hf to Hg instead have cc-pwCVTZ-PP and cc-pwCVQZ-PP, with core potentials. The valence is correlated, with any shells just under it, and the rest is frozen. It isn't extrapolated to a complete basis.", "thermal_terms": "An ideal gas at 1 bar, of rigid rotors with PBE0-D3(BJ)'s unscaled harmonic vibrations. The entropy of modes under about 100 cm⁻¹ is damped by Grimme's formula. Only one conformer counts, so entropies and free energies of floppy molecules are rough. All the methods share these terms, and the spin–orbit shift.", "charges_and_bond_orders": "Intrinsic charges and spin populations come from the DFT code's own form of intrinsic atomic orbitals, and bond orders are Wiberg–Mayer indices in similar orbitals.", "spin_orbit_coupling": "Its shift is that of self-consistent two-component PBE0, in a triple-zeta basis with spin–orbit core potentials on heavy atoms. A light degenerate radical has its first-order lowering instead, and a free F, Cl or Br atom has its hydride's shift plus that lowering (an atom's from the DFT code's built-in PBE atom)."}, "check_against_measurements": "This reaction counts as unchecked, as the check had too few cases like it. On 36 measured main-group bond enthalpies (nearly all to H, halogens or alkyls, and none of them to Ga or In), ωB97M-V is off by a mean of 10 kJ/mol (3.1%), and passes the marks that were set beforehand.", "check_of_the_search": "Of 139 random reactions that were searched again, with 2.5 times the effort and other random starts, 0 of 263 species and 2 of 32 saddles came out over 4 kJ/mol lower. The largest fall in a barrier was 41 kJ/mol (13%). The reaction enthalpies moved by a mean of 0.1 kJ/mol (0.04%). That leaves out 1 whose repeat hadn't ended.", "products_less_reactants": {"enthalpy_at_298_K_kJ_per_mol": {"ωB97M-V": 185.7, "PBE0-D3(BJ)": 178.8, "r²SCAN-D4": 164.0, "ωB97M(2)": 199.5, "CCSD(T)": 200.6}, "agreement": "The 5 values agree on its sign. They span 37 kJ/mol, or 20% of ωB97M-V's.", "its_parts_kJ_per_mol": {"ωB97M-V electronic energy": 205.9, "spin–orbit shift": -10.1, "PBE0-D3(BJ) zero-point energy": -11.8, "heating to 298 K": 1.8}, "PBE0-D3(BJ)_entropy_at_298_K_J_per_mol_K": 196, "ωB97M-V_Gibbs_energy_at_1_bar_kJ_per_mol": {"298 K": 127, "500 K": 87, "700 K": 47}, "D3(BJ)_dispersion's_part_of_PBE0's_value_kJ_per_mol": 21.7}, "the_broken_bond_in_PBE0-D3(BJ)": {"ligand": "tBu", "distances_Å": {"Bi–C": 2.282}, "bond_order": 0.85, "relaxed_force_constant_N_per_m": 152, "ligand's_intrinsic_charge_e": -0.14, "ligand's_Bader_charge_e": -0.19, "electronic_energy_to_part_the_unrelaxed_fragments_kJ_per_mol": 222, "their_relaxation_afterwards_kJ_per_mol": {"the rest": 0, "the ligand": -24}}, "ceilings_on_the_rate": {"method": "A rough ceiling, as no path was searched: the equilibrium constant, times the rate at which the two products would rejoin if every collision of hard spheres 5 Å across did so, and at most kT/h. A barrier to rejoining, a change of spin or the need to line up makes the real rate lower, perhaps by powers of ten. It's the forward rate alone, in the high-pressure limit, so a small molecule at a reactor's pressure can be far slower, and a surface far faster. The rates aren't checked against measurements, and an error of 10 kJ/mol changes one 8-fold at 300 °C. The methods share their entropies, whose error can be tenfold too, and isn't in the spread.", "200 °C": {"log10_of_the_rate_per_s": {"ωB97M-V": -0.4, "PBE0-D3(BJ)": 0.3, "r²SCAN-D4": 2.0, "ωB97M(2)": -1.9, "CCSD(T)": -2.1}, "spread_across_methods_in_powers_of_ten": 4.0, "in_ωB97M-V": {"set_by": "the products' parting", "ΔH_kJ_per_mol": 184, "log10_of_the_prefactor_of_exp(−ΔH/RT)_per_s": 19.9}}, "300 °C": {"log10_of_the_rate_per_s": {"ωB97M-V": 3.1, "PBE0-D3(BJ)": 3.8, "r²SCAN-D4": 5.1, "ωB97M(2)": 1.9, "CCSD(T)": 1.8}, "spread_across_methods_in_powers_of_ten": 3.3, "in_ωB97M-V": {"set_by": "the products' parting", "ΔH_kJ_per_mol": 182, "log10_of_the_prefactor_of_exp(−ΔH/RT)_per_s": 19.8}}, "400 °C": {"log10_of_the_rate_per_s": {"ωB97M-V": 5.6, "PBE0-D3(BJ)": 6.1, "r²SCAN-D4": 7.3, "ωB97M(2)": 4.5, "CCSD(T)": 4.5}, "spread_across_methods_in_powers_of_ten": 2.8, "in_ωB97M-V": {"set_by": "the products' parting", "ΔH_kJ_per_mol": 181, "log10_of_the_prefactor_of_exp(−ΔH/RT)_per_s": 19.7}}}, "species": [{"species": "Bi(tBu)Cl2", "name": "(tert-butyl)dichlorobismuth", "formula": "C4H9BiCl2", "spin": "singlet", "starts_relaxed": {"by the learned potential": 24, "by DFT, until clearly higher": 1}, "in_PBE0-D3(BJ)": {"bonds_to_the_centre": [{"ligand": "tBu", "count": 1, "distances_Å": {"Bi–C": 2.282}, "bond_order": 0.85, "relaxed_force_constant_N_per_m": 152, "ligand's_intrinsic_charge_e": -0.14}, {"ligand": "Cl", "count": 2, "distances_Å": {"Bi–Cl": 2.445}, "bond_order": 0.82, "relaxed_force_constant_N_per_m": 186, "ligand's_intrinsic_charge_e": -0.41}], "angles_degrees": {"C–Bi–Cl": [95], "Cl–Bi–Cl": [99]}, "centre's_charge_e": {"intrinsic": 0.96, "Bader": 1.3}, "dipole_moment_D": 4.1, "highest_filled_level_eV": -7.03, "orbital_gap_eV": 5.21, "zero_point_energy_kJ_per_mol": 322.4, "entropy_at_298_K_J_per_mol_K": 435, "strongest_harmonic_infrared_bands_[cm⁻¹,km/mol]": [[317, 62], [333, 31], [1181, 54], [3015, 117], [3074, 46]], "atoms_Å": "Bi 0.000 0.000 0.000; C 1.770 -0.903 2.321; C 1.572 0.419 1.601; C 1.107 1.505 2.545; C 2.819 0.835 0.840; H 2.560 -0.799 3.075; H 2.082 -1.706 1.646; H 0.863 -1.221 2.839; H 0.929 2.446 2.023; H 1.881 1.682 3.302; H 0.190 1.223 3.065; H 3.644 0.998 1.544; H 2.667 1.768 0.292; H 3.154 0.069 0.133; Cl -1.858 -0.229 1.573; Cl -0.305 2.346 -0.617"}}, {"species": "BiCl2", "name": "bismuth dichloride", "formula": "BiCl2", "spin": "doublet", "⟨S²⟩_in_ωB97M-V": 0.753, "starts_relaxed": {"by the learned potential": 8, "by DFT, until clearly higher": 3}, "in_PBE0-D3(BJ)": {"bonds_to_the_centre": [{"ligand": "Cl", "count": 2, "distances_Å": {"Bi–Cl": 2.427}, "bond_order": 0.91, "relaxed_force_constant_N_per_m": 201, "ligand's_intrinsic_charge_e": -0.38}], "angles_degrees": {"Cl–Bi–Cl": [99]}, "centre's_charge_e": {"intrinsic": 0.76, "Bader": 1.06}, "centre's_intrinsic_spin_population": 0.92, "dipole_moment_D": 3.56, "highest_filled_level_eV": -6.25, "orbital_gap_eV": 2.89, "zero_point_energy_kJ_per_mol": 4.7, "entropy_at_298_K_J_per_mol_K": 319, "strongest_harmonic_infrared_bands_[cm⁻¹,km/mol]": [[106, 2], [327, 71], [347, 27]], "atoms_Å": "Bi 0.000 0.000 0.000; Cl 1.203 -1.969 0.754; Cl -2.207 -0.580 0.827"}}, {"species": "tBu", "name": "tert-butyl radical", "formula": "C4H9", "smiles": "C[C](C)C", "spin": "doublet", "⟨S²⟩_in_ωB97M-V": 0.754}], "run_times": ["search over shapes, conformers and spins, with the learned potential OrbMol-v2, 3 runs (3 to 16 atoms): 9 to 63 s each on 4 vCPUs (AMD EPYC).", "PBE0-D3(BJ) relaxations and vibrations, in the DFT code (16 atoms): 200 s on 8 vCPUs (AMD EPYC).", "single points in four functionals, with PBE0's charges and bond orders, in the DFT code (16 atoms): 140 s on 8 vCPUs (AMD EPYC).", "PBE0-D3(BJ) relaxations and vibrations, in the DFT code, 2 runs (3 to 13 atoms): 42 to 240 s each on 4 vCPUs (AMD EPYC).", "single points in four functionals, with PBE0's charges and bond orders, in the DFT code, 2 runs (3 to 13 atoms): 39 to 51 s each on 4 vCPUs (AMD EPYC).", "PBE0 single points without and with spin–orbit coupling, in the DFT code (16 atoms): 14 s on 8 vCPUs (AMD EPYC).", "CCSD(T) in a triple-zeta basis, and MP2 in a quadruple-zeta one, in the DFT code (16 atoms): 303 s on 16 vCPUs (AMD EPYC).", "PBE0 single points without and with spin–orbit coupling, in the DFT code, 2 runs (3 to 13 atoms): 20 to 26 s each on 4 vCPUs (AMD EPYC).", "CCSD(T) in a triple-zeta basis, and MP2 in a quadruple-zeta one, in the DFT code, 2 runs (3 to 13 atoms): 29 to 83 s each on 8 vCPUs (AMD EPYC).", "PBE0-D3(BJ) single points of the two unrelaxed fragments, in the DFT code (3 atoms): 10 s on 4 vCPUs (AMD EPYC)."]}